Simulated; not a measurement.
{"material": "amorphous Hf₈₆Zr₁₄ oxide", "family": "amorphous high-κ oxides", "design": {"base": "Hf", "second": "Zr", "second_percent": 14, "third": null, "third_percent": 0, "fourth": null, "fourth_percent": 0, "nitrogen": 0}, "nominal_atomic_percent": {"Hf": 28.67, "O": 66.67, "Zr": 4.67}, "method": "One cell of this glass, which learned potentials quenched from the melt and DFT then relaxed. One cell's values scatter about the glass's. Springs kept the hot anions from pairing. So fast a quench leaves more disorder than a real glass has, and the composition may really crystallise or unmix. VASP then calculated the cells in r²SCAN+rVV10 at one k-point, without spin. A cell counts as relaxed if no force is over 0.15 eV/Å. A learned potential proposes how the ions follow a strain or a field, and directions in which it slides are pinned. That can leave one cell's modulus a fifth too high. The moduli are Voigt's averages, an upper bound. Neighbours are counted within 1.32 times the cation's usual distance to its three nearest anions, and their means are over the cations. The mean bond length averages each kind of bond's median. The formation energy is from the elements' crystals and molecules, whose runs had their own cutoff and k-meshes, with no correction. The electrons' responses are plain r²SCAN's. The spectrum is of independent electrons on a finer mesh, with the empty bands raised by HSE06's shift. Tauc's line is fitted where α is 30,000 to 200,000 per cm, and no gap is given where it ends well below the cells' lowest transitions. The index is at 633 nm, from ε∞ in a finite field, with that spectrum's dispersion.", "check_against_measurements": {"summary": "Against measurements on dense films and bulk glasses of oxides and oxynitrides, this method's mean error, and its root-mean-square error in a change, were: density 1% low and 5% (45 cases); Young's modulus 18% low and 21% (29 cases); index 1% high and 3% (34 cases); dielectric constant κ 3% low and 37% (76 cases); Tauc gap 13% low and 23% (31 cases, and 1 with no value). Over amorphous materials of all sorts, they were 1% high and 2% for 50 bond lengths, and 1% high and 13% for 53 coordination numbers. No formation energy or thermal conductivity was compared.", "properties": {"density": {"bar": "met", "least_change_taken_as_resolved": "12%"}, "Young's modulus": {"bar": "missed, with an error in a change of 21% (23% among films), against a bar of 11% and 64% for predicting no change", "least_change_taken_as_resolved": "26%"}, "refractive index": {"bar": "missed, with an error in a change of 4.1% among films, against a bar of 3.5% and 19% for predicting no change", "least_change_taken_as_resolved": "7%"}, "dielectric constant κ": {"bar": "missed, with an error in a change of 37% (45% among films), against a bar of 15% and 90% for predicting no change", "least_change_taken_as_resolved": "57%"}, "Tauc gap": {"bar": "missed, with an error in a change of 23%, against a bar of 9% and 39% for predicting no change", "least_change_taken_as_resolved": "26%"}, "mean bond length": {"bar": "missed, with an error in a change of 2.7% among films, against a bar of 2% and 22% for predicting no change", "least_change_taken_as_resolved": "4%"}, "mean coordination number": {"bar": "missed, with an error in a change of 13% (15% among films), against a bar of 10% and 69% for predicting no change", "least_change_taken_as_resolved": "17%"}}}, "atoms_in_the_cell": {"Hf": 29, "O": 66, "Zr": 4}, "density_g_per_cm3": 8.848, "youngs_modulus_gpa": 164.072, "mean_coordination": 6.273, "mean_bond_length_angstrom": 2.1, "formation_energy_ev_per_atom": -3.721, "bulk_modulus_gpa": 148.244, "shear_modulus_gpa": 62.359, "failures": [], "structure_from_the_learned_potential": {"cubic_cell_side_angstrom": 10.756, "positions_angstrom": {"Hf": [[2.156, 5.815, 0.417], [3.836, 2.661, 0.922], [9.293, 3.564, 0.231], [5.063, 6.972, 9.93], [7.456, 8.322, 2.36], [1.339, 3.61, 3.168], [2.035, 0.105, 10.174], [4.689, 7.728, 4.827], [1.865, 6.371, 4.329], [0.778, 3.329, 8.45], [6.891, 5.6, 5.21], [10.293, 6.25, 9.244], [7.827, 9.252, 5.833], [9.518, 3.987, 6.003], [10.153, 9.192, 8.157], [6.291, 5.37, 1.857], [4.533, 3.834, 4.054], [4.035, 5.17, 7.425], [3.724, 2.049, 8.073], [4.234, 8.801, 1.901], [9.487, 5.651, 2.923], [10.662, 8.862, 4.56], [7.074, 0.77, 1.021], [2.102, 0.352, 2.73], [10.127, 8.758, 0.7], [6.891, 4.533, 8.812], [5.212, 10.316, 9.382], [7.179, 1.97, 4.802], [4.477, 0.225, 5.406]], "O": [[3.26, 6.671, 8.757], [0.014, 10.087, 2.364], [3.097, 4.146, 10.584], [3.893, 10.544, 3.433], [5.685, 6.065, 8.183], [8.552, 10.338, 7.624], [9.289, 8.044, 9.595], [0.582, 7.087, 0.137], [5.174, 5.964, 3.909], [0.283, 4.73, 4.45], [0.11, 2.505, 6.643], [3.362, 6.617, 6.087], [9.953, 2.287, 9.296], [0.465, 4.578, 10.117], [3.982, 1.254, 9.997], [9.096, 7.266, 1.601], [5.189, 4.568, 5.937], [0.148, 7.18, 3.417], [0.185, 10.055, 9.995], [8.119, 4.573, 1.576], [8.67, 5.18, 9.706], [7.982, 2.322, 6.716], [7.796, 4.824, 6.953], [5.136, 2.059, 4.827], [9.811, 0.046, 5.037], [5.097, 3.489, 8.376], [1.286, 7.791, 5.636], [2.918, 1.318, 6.177], [3.184, 9.567, 9.054], [5.884, 8.525, 9.137], [1.532, 10.159, 4.5], [0.739, 1.719, 3.687], [6.558, 0.024, 5.492], [5.719, 8.773, 3.415], [8.319, 9.706, 1.159], [3.949, 9.143, 6.136], [1.942, 5.43, 2.309], [1.028, 10.033, 7.237], [7.48, 6.421, 3.228], [5.013, 0.572, 7.59], [3.54, 7.26, 0.593], [7.039, 0.408, 9.737], [9.583, 8.373, 6.337], [5.433, 10.067, 0.794], [2.707, 4.467, 4.574], [1.955, 1.516, 0.935], [6.03, 5.286, 10.57], [3.178, 7.728, 3.446], [0.702, 7.575, 8.19], [6.586, 7.624, 5.788], [4.642, 4.279, 2.054], [5.946, 7.391, 1.223], [10.534, 4.923, 7.571], [8.976, 1.72, 1.168], [6.713, 3.869, 3.99], [2.582, 3.797, 7.635], [8.544, 8.858, 4.0], [1.802, 1.564, 8.741], [7.53, 0.814, 3.138], [2.553, 9.785, 1.204], [8.886, 5.531, 4.869], [10.5, 4.007, 1.931], [9.084, 2.649, 4.344], [3.124, 2.454, 2.904], [7.556, 2.892, 9.815], [5.711, 2.095, 1.22]], "Zr": [[2.472, 8.19, 7.405], [0.934, 0.786, 5.906], [8.288, 1.459, 8.489], [9.579, 1.012, 3.079]]}}, "structure_relaxed_by_dft": {"cubic_cell_side_angstrom": 10.738, "positions_angstrom": {"Hf": [[2.149, 5.805, 0.401], [3.822, 2.66, 0.916], [9.289, 3.554, 0.227], [5.062, 6.95, 9.926], [7.44, 8.298, 2.357], [1.338, 3.601, 3.164], [2.028, 0.101, 10.16], [4.684, 7.715, 4.826], [1.863, 6.359, 4.312], [0.789, 3.329, 8.433], [6.882, 5.598, 5.202], [10.269, 6.246, 9.23], [7.825, 9.245, 5.827], [9.502, 3.995, 5.999], [10.137, 9.176, 8.153], [6.282, 5.336, 1.874], [4.516, 3.831, 4.046], [4.029, 5.164, 7.417], [3.719, 2.045, 8.06], [4.222, 8.777, 1.9], [9.47, 5.633, 2.911], [10.642, 8.84, 4.559], [7.062, 0.768, 1.021], [2.102, 0.349, 2.731], [10.112, 8.747, 0.713], [6.876, 4.521, 8.808], [5.209, 10.299, 9.376], [7.159, 1.978, 4.783], [4.483, 0.228, 5.405]], "O": [[3.246, 6.638, 8.764], [0.02, 10.069, 2.36], [3.085, 4.124, 10.533], [3.89, 10.531, 3.434], [5.684, 6.056, 8.175], [8.541, 10.326, 7.609], [9.264, 8.025, 9.583], [0.582, 7.085, 0.144], [5.166, 5.952, 3.898], [0.278, 4.728, 4.434], [0.103, 2.504, 6.636], [3.362, 6.609, 6.08], [9.944, 2.297, 9.283], [0.487, 4.592, 10.095], [3.971, 1.242, 9.982], [9.075, 7.246, 1.593], [5.182, 4.566, 5.921], [0.142, 7.166, 3.406], [0.176, 10.037, 9.981], [8.115, 4.556, 1.57], [8.657, 5.157, 9.692], [7.964, 2.326, 6.697], [7.784, 4.821, 6.939], [5.122, 2.065, 4.833], [9.782, 0.035, 5.033], [5.097, 3.48, 8.351], [1.285, 7.777, 5.628], [2.917, 1.315, 6.167], [3.175, 9.55, 9.032], [5.872, 8.506, 9.124], [1.53, 10.14, 4.496], [0.733, 1.713, 3.69], [6.556, 0.033, 5.477], [5.701, 8.762, 3.41], [8.306, 9.691, 1.163], [3.942, 9.131, 6.125], [1.937, 5.422, 2.295], [1.021, 10.017, 7.224], [7.471, 6.408, 3.22], [5.015, 0.569, 7.577], [3.53, 7.256, 0.593], [7.034, 0.4, 9.72], [9.568, 8.354, 6.331], [5.427, 10.053, 0.792], [2.694, 4.468, 4.568], [1.949, 1.522, 0.936], [6.022, 5.259, 10.565], [3.174, 7.719, 3.438], [0.701, 7.562, 8.178], [6.577, 7.611, 5.773], [4.6, 4.285, 2.043], [5.928, 7.364, 1.23], [10.51, 4.921, 7.562], [8.966, 1.71, 1.16], [6.689, 3.871, 3.944], [2.582, 3.781, 7.598], [8.526, 8.836, 3.995], [1.793, 1.558, 8.721], [7.513, 0.814, 3.129], [2.548, 9.772, 1.197], [8.868, 5.523, 4.854], [10.498, 3.993, 1.909], [9.067, 2.65, 4.328], [3.115, 2.447, 2.908], [7.541, 2.875, 9.805], [5.697, 2.1, 1.222]], "Zr": [[2.47, 8.178, 7.395], [0.934, 0.792, 5.899], [8.275, 1.46, 8.472], [9.562, 1.017, 3.065]]}}, "run_times": ["melt and quench on the learned potential PET-MAD-S 1.6 (with VASP's single points, to correct its pressure), 6 runs (99 to 102 atoms): 6,508 to 8,771 s each on 4 vCPUs (AMD EPYC).", "r²SCAN+rVV10 relaxation in VASP, 6 runs (99 to 102 atoms): 244 to 1,533 s each on 16 vCPUs (AMD EPYC, Intel Xeon).", "r²SCAN response to a field in VASP, 4 runs (99 to 102 atoms): 1,252 to 1,990 s each on 16 vCPUs (AMD EPYC, Intel Xeon).", "r²SCAN+rVV10 force constants in VASP, 4 runs (99 to 102 atoms): 608 to 1,003 s each on 16 vCPUs (AMD EPYC, Intel Xeon).", "r²SCAN+rVV10 elastic constants in VASP, 6 runs (99 to 102 atoms): 886 to 2,136 s each on 16 vCPUs (AMD EPYC, Intel Xeon).", "HSE06 levels in VASP, 4 runs (99 to 102 atoms): 185 to 416 s each on 16 vCPUs (AMD EPYC, Intel Xeon).", "r²SCAN optical spectrum in VASP, 4 runs (99 to 102 atoms): 508 to 844 s each on 16 vCPUs (AMD EPYC, Intel Xeon)."]}